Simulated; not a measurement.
{"formula": "YBi(PO4)2", "space_group": "I-4m2", "property": "point defect", "of": {"defect": "N on O's site", "site": ["O", "8i", 0.1696, 0, 0.6606]}, "method": {"name": "HSE06 supercell at one k-point, with the atoms held where r²SCAN left them after a search in PBEsol, and corrected for its size", "program": "VASP 6.6.1, with our DFT code for the band gap and the permittivities, and pydefect 0.10.1 for the correction"}, "notes": ["Charges from +1 to −1 were calculated, in a supercell of 72 atoms whose images lie 9.9 Å apart. There, at one mean-value k-point, away from Γ, VASP relaxed eleven defect structures with PBEsol, and then, with r²SCAN, the best at each charge that the defect held. A relaxation stops, often at its first step in the second functional, once it is predicted to gain under 4 meV more in the first or 8 meV in the second, and that gain is counted. One that runs out of steps may have up to 50 meV left. The size correction (after Kumagai and Oba) uses a static permittivity of 13.4 to 16.6 by axis. Of two sites it is on the one that is lowest at a charge of −1, by 0.01 eV in PBEsol. Its other charges were started only there, and on another site its levels may differ.", "Each charge's spin was chosen at a k-point that splits degenerate levels, and in PBEsol unless another came close there, so a higher one may be the true one. Only the nearest neighbours are listed, so longer bonds may be left out.", "In such a compound of Bi, HSE06's gap may be too wide as well as too narrow, and the levels' depths err with it.", "The remaining notes are on the crystal's structure and ground state.", "With spin–orbit coupling a gap in r²SCAN is usually too narrow, so it needn't be nearer the real one than the gap without."], "structure": {"cell": {"a": 7.015, "c": 6.11}, "sites": [["Y", "2a", 0, 0, 0], ["Bi", "2c", 0, 0.5, 0.25], ["P", "2b", 0, 0, 0.5], ["P", "2d", 0, 0.5, 0.75], ["O", "8i", 0.1696, 0, 0.6606], ["O", "8i", 0.3247, 0, 0.0966]], "relaxed_in": "r²SCAN", "starting_structure": "a calculated one, made by putting other elements into a structure from the Materials Project or the Crystallography Open Database and relaxing it with the learned potential PET-OMat"}, "values": {"host_band_gap_eV": 6.24, "stable_charges": [1, 0, -1], "transition_levels": [{"charges": "+1/0", "above_valence_band_eV": 0.96, "below_conduction_band_eV": 5.29}, {"charges": "0/-1", "above_valence_band_eV": 1.78, "below_conduction_band_eV": 4.46}]}, "ground_state": {"method": "r²SCAN", "program": "our DFT code", "energy_above_hull_meV_per_atom": 22, "magnetic_order": "none"}, "notes_on_the_results": {"notes": ["VASP then ran HSE06 on three of the defect's structures and on the perfect cell, with the atoms held. Those are the states that were stable in r²SCAN or might become so, and the hybrid hasn't tested any other charge. The valence-band top is the perfect cell's highest level, moved by r²SCAN's step from its k-point to the true top, and the gap of 6.2 eV is HSE06's by our DFT code. These values leave out spin–orbit coupling, which narrows the ground state's gap by 1.26 eV.", "As the Fermi level rises through the gap, the defect's charge goes from +1 to 0, then −1. (+1/0) lies 0.96 eV above the valence-band top and 5.29 eV below the conduction-band bottom. (0/−1) lies 1.78 eV above the valence-band top and 4.46 eV below the conduction-band bottom.", "Counting from the valence-band top, the study from r²SCAN's energies, in the same gap, has (+1/0) at 1.01 eV; (0/−1) at 1.84 eV.", "At a charge of −1, it has 1 P at 1.56 Å, 1 Bi at 2.14 Å and 1 Y at 2.29 Å, where O had 1 P at 1.54 Å and 1 Y at 2.39 Å. At a charge of 0, with one unpaired electron and 78% of the atoms' spin on one N, it has 1 P at 1.64 Å, 1 Bi at 2.36 Å and 1 Y at 2.43 Å, where O had 1 P at 1.54 Å, 1 Bi at 2.38 Å and 1 Y at 2.39 Å. At a charge of +1, with two unpaired electrons and 74% of the atoms' spin on one N, it has 1 P at 1.68 Å, where O had 1 P at 1.54 Å.", "The remaining notes are on the crystal's structure and ground state.", "Without spin–orbit coupling, a wide gap in r²SCAN of an oxide of Bi is typically within about 10% of the measured edge of absorption."], "on_the_method": {"known_error": "Only two deep acceptors' levels were checked, which were 0.06 and 0.13 eV deeper than measured."}}, "run_times": {"this_property": ["Our DFT code, r²SCAN single point (12 atoms, 4×4×4 k-mesh): 8 s on 4 vCPUs (AMD EPYC).", "Our DFT code, HSE06 single point with band energies (12 atoms, 32 k-points, bands at 2 k-points): 12 s on 16 vCPUs (AMD EPYC).", "Our DFT code, r²SCAN single point with band energies (12 atoms, 5×5×5 k-mesh, bands at 4 k-points): 9 s on 4 vCPUs (Intel Xeon).", "Our DFT code, r²SCAN DFPT Γ-point phonons, permittivity and Born charges with their ground state (12 atoms, 4×4×4 k-mesh, further k-points of its own for the field's response): 21 s on 16 vCPUs (AMD EPYC).", "pydefect, finite-size charge corrections, 12 runs: 1 to 3 s each on 4 vCPUs (AMD EPYC), summing to 24 s.", "Its runs, timed or not, include those on the perfect crystal, and the semilocal search for the defect's structures."]}}